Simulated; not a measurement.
{"formula": "Ag7Se2S2", "space_group": "Cm", "property": "Bader charges", "method": {"name": "r²SCAN, with Bader's analysis of the density", "program": "our DFT code", "known_error": "In our tests on over 100 crystals, our DFT code's and VASP's mean charges of an element differed by 0.01 e in the median, and by about 0.3 e at most, in perchlorates, where our DFT code's match a calculation with all the electrons."}, "notes": ["Sites are numbered by element in the order of the structure's list, and are given only where an element's atoms differ by 0.05 e or more.", "A Bader charge is not an oxidation state: in a salt it's usually smaller, and in an alloy it also counts how the atoms share the space.", "Our own script averages the atoms' charges, and gives any maximum of the density on a bond between two like atoms of a non-metal or metalloid to those atoms.", "Electrons between the atoms, as in an electride, count as an atom's unless the density has a maximum there."], "values": {"mean_charges_e": {"Ag": 0.34, "Se": -0.5, "S": -0.7}, "charges_of_unlike_sites_e": {"Ag1": 0.29, "Ag2": 0.3, "Ag3": 0.38, "Ag4": 0.33, "Ag5": 0.38, "Se1": -0.44, "Se2": -0.55}, "mean_basin_volumes_Å3": {"Ag": 19.6, "Se": 25.5, "S": 22.3}}, "structure": {"cell": {"a": 9.12, "b": 8.394, "c": 6.08, "beta": 90.51}, "sites": [["Ag", "2a", 0, 0, 0], ["Ag", "2a", 0.0668, 0, 0.5039], ["Ag", "2a", 0.4928, 0, 0.0877], ["Ag", "4b", 0.2323, 0.1938, 0.1875], ["Ag", "4b", 0.3285, 0.3029, 0.6757], ["Se", "2a", 0.3567, 0, 0.4657], ["Se", "2a", 0.8026, 0, 0.3202], ["S", "4b", 0.0809, 0.2691, 0.8607]], "relaxed_in": "r²SCAN", "starting_structure": "a calculated one from the Alexandria database"}, "ground_state": {"method": "r²SCAN", "program": "our DFT code", "energy_above_hull_meV_per_atom": 31, "magnetic_order": "none"}, "run_times": {"this_property": ["Our DFT code, r²SCAN single point with Bader charges (11 atoms, 384 k-points): 24 s on 16 vCPUs (AMD EPYC)."]}}